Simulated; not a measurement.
{"formula": "Na4CuAuP2", "space_group": "C2/m", "property": "orbital make-up of the electronic states", "method": {"name": "r²SCAN, with Löwdin's projections of the states", "program": "our DFT code", "known_error": "In our tests on 61 crystals, our DFT code and VASP agreed within 0.05 eV on a centre and 1 point on a share nine times in ten, but another choice of orbitals often changes a share by 10 to 60% of itself, and typically moves a centre by 0.1 eV, or by 0.3 for an early metal's d and 0.7 for a metal's p."}, "notes": ["Our DFT code projects the states on free atoms' orbitals, made orthogonal by Löwdin's method, and our own script averages over energy, so counts and shares are approximate.", "A shell's centre is the mean energy of the middle 80% of its filled states, over all its element's atoms, and its marks are the means around their 10% and 90% points. Its count includes its share of the bonds, so a formally empty shell has one too.", "Energies are from the valence-band top, and states are counted down to −12 eV, or −17 for P 3p. A shell may have gaps between its marks, so its centre is a mean and needn't be a level. Weight in a distant band can pull a mark far out, and the centre too.", "The shares of the highest filled and the lowest empty state are means over any states that are degenerate with them. Those within 0.3 eV can differ, since a flatter band nearby can outweigh that state.", "These states are calculated without spin–orbit coupling, which would split Au 5d."], "caution": "Some of these results are doubtful; see the notes after them.", "values": {"filled_shells": {"Cu 3d": {"electrons_per_atom": 9.8, "centre_eV": -2.49, "lower_mark_eV": -3.6, "upper_mark_eV": -1.5}, "Au 5d": {"electrons_per_atom": 9.7, "centre_eV": -4.57, "lower_mark_eV": -5.4, "upper_mark_eV": -3.0}, "P 3p": {"electrons_per_atom": 4.5, "centre_eV": -2.09, "lower_mark_eV": -4.8, "upper_mark_eV": -0.6}}, "shares_within_0.3_eV_of_the_valence_band_top_percent": {"P 3p": 53, "Cu 3d": 22, "Au 5d": 12, "the rest": 13}, "shares_within_0.3_eV_of_the_conduction_band_bottom_percent": {"P 3p": 7, "Cu 3d": 1, "the rest": 91}, "shares_of_the_highest_filled_state_percent": {"P 3p": 37, "Cu 3d": 30, "Au 5d": 17, "the rest": 16}, "shares_of_the_lowest_empty_state_percent": {"P 3p": 4, "the rest": 96}}, "structure": {"cell": {"a": 6.937, "b": 8.636, "c": 5.398, "beta": 91.29}, "sites": [["Na", "8j", 0.1442, 0.3247, 0.2511], ["Cu", "2a", 0, 0, 0], ["Au", "2c", 0, 0, 0.5], ["P", "4i", 0.271, 0, 0.2311]], "relaxed_in": "r²SCAN", "starting_structure": "a calculated one from the Open Quantum Materials Database"}, "ground_state": {"method": "r²SCAN", "program": "our DFT code", "energy_above_hull_meV_per_atom": 0, "magnetic_order": "none"}, "notes_on_the_results": {"notes": ["The rest of the states lies in shells that aren't named, such as most elements' outer s, or in no orbital, as between the atoms. At the conduction-band bottom it is so large that the named shells are a poor description. Most metals' empty p shells aren't projected on, so their neighbours' counts and shares take in part of that weight.", "The remaining notes are on the crystal's structure and ground state.", "At its size, the gap in r²SCAN is typically 20 to 40% too narrow, by our tests, and can be under half the real one."]}, "run_times": {"this_property": ["Our DFT code, r²SCAN single point with density of states (8 atoms, 6×6×6 k-mesh, 1,100-point k-mesh for the density of states): 11 s on 16 vCPUs (AMD EPYC)."]}}